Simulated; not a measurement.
{"formula": "IrBr3", "space_group": "C2/m", "property": "band gap", "method": {"name": "HSE06, without phonons or spin–orbit coupling, but for the values that name the coupling", "program": "dft", "known_error": "In our tests on nine compounds of Pd, Pt or Ir without moments, none an oxide, fluoride or chloride, HSE06 missed the measured gap by 0.3 eV on average, either way."}, "notes": ["If this gap lies between the filled and the empty d levels of Ir, excitations within that shell can absorb light far below it.", "HSE06's band edges were sought on its k-mesh, at points where the ground state's bands lie at or near their edges, and where its own levels pointed to a narrower gap. So a place that symmetry doesn't fix is usually taken from those bands, and is only rough.", "The change that spin–orbit coupling makes to the gap is from HSE06 made self-consistent with it.", "Coordinates of k are in the reciprocal axes of the conventional cell."], "values": {"band_gap_eV": 2.76, "gap_type": "indirect", "valence_top_at": "zone-boundary point k = (0, 1, 0)", "conduction_bottom_at": "near k = (0.16, 1, 0.35)", "least_direct_gap_eV": 2.84, "least_direct_gap_at": "zone-boundary point k = (0, 1, 0)", "band_gap_with_spin_orbit_eV": 2.73, "least_direct_gap_with_spin_orbit_eV": 2.78}, "structure": {"cell": {"a": 6.35, "b": 11.003, "c": 6.318, "beta": 108.43}, "sites": [["Ir", "4g", 0, 0.1666, 0], ["Br", "4i", 0.2229, 0, 0.2334], ["Br", "8j", 0.2473, 0.3252, 0.2315]], "relaxed_in": "r²SCAN+rVV10", "starting_structure": "a calculated one from the Materials Project"}, "ground_state": {"method": "r²SCAN+rVV10", "program": "dft", "energy_above_hull_meV_per_atom": 0, "band_gap_eV": 1.74, "band_gap_with_spin_orbit_eV": 1.69, "magnetic_order": "none"}, "run_times": {"this_property": ["HSE06 single point with band energies, 2 runs (8 atoms): 11 s (3×3×3 k-mesh, bands at 2 k-points) and 17 s (45 k-points, bands at 10 k-points) on 16 vCPUs (AMD EPYC).", "HSE06+SOC single point with band energies (8 atoms, 3×3×3 k-mesh, bands at 2 k-points): 86 s on 16 vCPUs (AMD EPYC).", "Together these used 30 vCPU-minutes."]}}